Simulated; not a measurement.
{"formula": "Sc3Zn3Al", "space_group": "Imm2", "property": "Bader charges", "method": {"name": "r²SCAN, with Bader's analysis of the density", "program": "our DFT code", "known_error": "In our tests on over 100 crystals, our DFT code's and VASP's mean charges of an element differed by 0.01 e in the median, and by about 0.3 e at most, in perchlorates, where our DFT code's match a calculation with all the electrons."}, "notes": ["Sites are numbered by element in the order of the structure's list, and are given only where an element's atoms differ by 0.05 e or more.", "A Bader charge is not an oxidation state: in a salt it's usually smaller, and in an alloy it also counts how the atoms share the space.", "Our own script averages the atoms' charges, and gives any maximum of the density on a bond between two like atoms of a non-metal or metalloid to those atoms.", "Electrons between the atoms, as in an electride, count as an atom's unless the density has a maximum there."], "caution": "The crystal's structure or ground state is in some doubt; see the notes after the results.", "structure": {"cell": {"a": 3.289, "b": 4.287, "c": 18.419}, "sites": [["Sc", "2a", 0, 0, 0], ["Sc", "2a", 0, 0, 0.3952], ["Sc", "2b", 0, 0.5, 0.1931], ["Zn", "2a", 0, 0, 0.5539], ["Zn", "2a", 0, 0, 0.8384], ["Zn", "2b", 0, 0.5, 0.6272], ["Al", "2b", 0, 0.5, 0.7632]], "relaxed_in": "r²SCAN", "starting_structure": "a calculated one from the Alexandria database"}, "values": {"mean_charges_e": {"Sc": 1.39, "Zn": -1.39, "Al": 0.02}, "charges_of_unlike_sites_e": {"Sc1": 1.35, "Sc2": 1.34, "Sc3": 1.47, "Zn1": -1.3, "Zn2": -1.72, "Zn3": -1.16}, "mean_basin_volumes_Å3": {"Sc": 13.1, "Zn": 24.2, "Al": 18.0}}, "ground_state": {"method": "r²SCAN", "program": "our DFT code", "energy_above_hull_meV_per_atom": 50, "magnetic_order": "ferromagnetic", "kind_of_order_is_decided_in_this_method": false}, "notes_on_the_results": {"notes": ["The remaining notes are on the crystal's structure and ground state.", "The magnetic order is undecided, since the lowest states are too close to rank with confidence. DFT often gives a metal weak moments that the real one lacks, so this one's may not be real."]}, "run_times": {"this_property": ["Our DFT code, r²SCAN single point with Bader charges (7 atoms, 720 k-points, spin-polarised): 48 s on 16 vCPUs (AMD EPYC)."]}}